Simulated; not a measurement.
{"formula": "Sr5Ca3Mn4Fe4O24", "space_group": "Cm", "property": "electric field gradients and quadrupole couplings", "method": {"name": "r²SCAN+U (U = 1.7 eV on Mn and 2.5 eV on Fe)", "program": "dft", "known_error": "In our tests on 74 crystals, none a known magnet or with a U, 83 quadrupole couplings lay typically 10% from the measured ones, but small ones can be far off, and in four salts with nearly degenerate d orbitals Fe's Mössbauer splittings were mostly 1.6 to 3 times too large."}, "notes": ["The gradients are for atoms at rest. Vzz is the tensor's principal value of largest size. A coupling is the size of eQVzz/h, for the isotope's tabulated quadrupole moment Q (Stone, IAEA, INDC(NDS)-0833, 2021). A site's number counts its element's sites in the structure's order.", "The gradients are those of the magnetic state, whose order, uneven filling of the orbitals or slight distortion can give a site a gradient or an asymmetry that the structure's symmetry forbids. Where it makes a site's atoms differ, the largest is given. An NQR line leaves out the hyperfine field of that order, which would split it.", "The remaining notes are on the crystal's structure and ground state.", "r²SCAN+U can choose the wrong magnetic order, or give one to a crystal that really has none."], "caution": "Some of these results are doubtful; see the notes after them.", "structure": {"cell": {"a": 10.816, "b": 10.743, "c": 7.58, "beta": 90.01}, "sites": [["Sr", "2a", 0.0011, 0, -0.0006], ["Sr", "2a", -0.0001, 0, 0.4979], ["Sr", "2a", 0.5, 0, 0], ["Sr", "4b", 0.2483, 0.2501, -0.0005], ["Ca", "2a", 0.4975, 0, 0.4968], ["Ca", "4b", 0.2494, 0.2482, 0.4967], ["Mn", "2a", 0.2499, 0, 0.252], ["Mn", "2a", 0.25, 0, 0.7457], ["Mn", "4b", 0.4994, 0.2492, 0.2518], ["Fe", "2a", 0.748, 0, 0.2516], ["Fe", "2a", 0.7475, 0, 0.7459], ["Fe", "4b", 0.4994, 0.2492, 0.7458], ["O", "2a", 0.2685, 0, -0.0009], ["O", "2a", 0.2296, 0, 0.4979], ["O", "2a", 0.7232, 0, 0.502], ["O", "2a", 0.7674, 0, 0.995], ["O", "4b", 0.1226, 0.3749, 0.2319], ["O", "4b", 0.1244, 0.3769, 0.7666], ["O", "4b", 0.1253, 0.1249, 0.2321], ["O", "4b", 0.1251, 0.1247, 0.7642], ["O", "4b", 0.3698, 0.3733, 0.7225], ["O", "4b", 0.3742, 0.1242, 0.7179], ["O", "4b", 0.3744, 0.1242, 0.2792], ["O", "4b", 0.3722, 0.3713, 0.2742], ["O", "4b", 0.5265, 0.2474, 0.4975], ["O", "4b", 0.4816, 0.2495, -0.0004]], "relaxed_in": "r²SCAN+U (U = 1.7 eV on Mn and 2.5 eV on Fe)", "starting_structure": "a calculated one from the Materials Project"}, "values": {"sites": {"Sr1": {"Vzz_1e21_V_per_m2": 1.8, "asymmetry": 0.65, "isotope": "87Sr", "quadrupole_coupling_size_MHz": 13.3, "highest_NQR_line_MHz": 2.13}, "Sr2": {"Vzz_1e21_V_per_m2": -2.09, "asymmetry": 0.32, "isotope": "87Sr", "quadrupole_coupling_size_MHz": 15.4, "highest_NQR_line_MHz": 2.55}, "Sr3": {"Vzz_1e21_V_per_m2": 1.51, "asymmetry": 0.88, "isotope": "87Sr", "quadrupole_coupling_size_MHz": 11.2, "highest_NQR_line_MHz": 1.74}, "Sr4": {"Vzz_1e21_V_per_m2": -1.38, "asymmetry": 0.6, "isotope": "87Sr", "quadrupole_coupling_size_MHz": 10.1, "highest_NQR_line_MHz": 1.64}, "Ca1": {"Vzz_1e21_V_per_m2": -0.87, "asymmetry": 0.46, "isotope": "43Ca", "quadrupole_coupling_size_MHz": 0.86, "highest_NQR_line_MHz": 0.18}, "Ca2": {"Vzz_1e21_V_per_m2": -1.08, "asymmetry": 0.09, "isotope": "43Ca", "quadrupole_coupling_size_MHz": 1.06, "highest_NQR_line_MHz": 0.228}, "Mn1": {"Vzz_1e21_V_per_m2": -0.34, "asymmetry": 0.39, "Vzz_axis": "at 17° to its shortest bond (to O)", "isotope": "55Mn", "quadrupole_coupling_size_MHz": 2.71, "highest_NQR_line_MHz": 0.789}, "Mn2": {"Vzz_1e21_V_per_m2": 1.76, "asymmetry": 0.12, "Vzz_axis": "towards a neighbouring O", "isotope": "55Mn", "quadrupole_coupling_size_MHz": 14.0, "highest_NQR_line_MHz": 4.2}, "Mn3": {"Vzz_1e21_V_per_m2": 2.35, "asymmetry": 0.15, "Vzz_axis": "towards a neighbouring O", "isotope": "55Mn", "quadrupole_coupling_size_MHz": 18.7, "highest_NQR_line_MHz": 5.59}, "Fe1": {"Vzz_1e21_V_per_m2": 1.28, "asymmetry": 0.04}, "Fe2": {"Vzz_1e21_V_per_m2": -0.55, "asymmetry": 0.13}, "Fe3": {"Vzz_1e21_V_per_m2": 1.54, "asymmetry": 0.06}, "O1": {"Vzz_1e21_V_per_m2": 11.3, "asymmetry": 0.02, "isotope": "17O", "quadrupole_coupling_size_MHz": 7.01, "highest_NQR_line_MHz": 2.1}, "O2": {"Vzz_1e21_V_per_m2": 11.5, "asymmetry": 0.07, "isotope": "17O", "quadrupole_coupling_size_MHz": 7.14, "highest_NQR_line_MHz": 2.14}, "O3": {"Vzz_1e21_V_per_m2": 13.2, "asymmetry": 0.0, "isotope": "17O", "quadrupole_coupling_size_MHz": 8.18, "highest_NQR_line_MHz": 2.45}, "O4": {"Vzz_1e21_V_per_m2": 12.9, "asymmetry": 0.0, "isotope": "17O", "quadrupole_coupling_size_MHz": 8.0, "highest_NQR_line_MHz": 2.4}, "O5": {"Vzz_1e21_V_per_m2": 12.2, "asymmetry": 0.07, "isotope": "17O", "quadrupole_coupling_size_MHz": 7.54, "highest_NQR_line_MHz": 2.26}, "O6": {"Vzz_1e21_V_per_m2": 13.9, "asymmetry": 0.01, "isotope": "17O", "quadrupole_coupling_size_MHz": 8.58, "highest_NQR_line_MHz": 2.58}, "O7": {"Vzz_1e21_V_per_m2": 11.7, "asymmetry": 0.03, "isotope": "17O", "quadrupole_coupling_size_MHz": 7.26, "highest_NQR_line_MHz": 2.18}, "O8": {"Vzz_1e21_V_per_m2": 12.3, "asymmetry": 0.08, "isotope": "17O", "quadrupole_coupling_size_MHz": 7.64, "highest_NQR_line_MHz": 2.29}, "O9": {"Vzz_1e21_V_per_m2": 13.2, "asymmetry": 0.07, "isotope": "17O", "quadrupole_coupling_size_MHz": 8.19, "highest_NQR_line_MHz": 2.45}, "O10": {"Vzz_1e21_V_per_m2": 12.0, "asymmetry": 0.01, "isotope": "17O", "quadrupole_coupling_size_MHz": 7.41, "highest_NQR_line_MHz": 2.22}, "O11": {"Vzz_1e21_V_per_m2": 11.4, "asymmetry": 0.07, "isotope": "17O", "quadrupole_coupling_size_MHz": 7.03, "highest_NQR_line_MHz": 2.11}, "O12": {"Vzz_1e21_V_per_m2": 11.8, "asymmetry": 0.13, "isotope": "17O", "quadrupole_coupling_size_MHz": 7.32, "highest_NQR_line_MHz": 2.19}, "O13": {"Vzz_1e21_V_per_m2": 12.0, "asymmetry": 0.11, "isotope": "17O", "quadrupole_coupling_size_MHz": 7.44, "highest_NQR_line_MHz": 2.22}, "O14": {"Vzz_1e21_V_per_m2": 12.0, "asymmetry": 0.04, "isotope": "17O", "quadrupole_coupling_size_MHz": 7.43, "highest_NQR_line_MHz": 2.23}}}, "ground_state": {"method": "r²SCAN+U", "program": "dft", "energy_above_hull_meV_per_atom": 34, "magnetic_order": "ferrimagnetic"}, "notes_on_the_results": {"notes": ["By Löwdin's projections, Mn1's d orbitals hold 4.98 electrons, and dxy + dx²−y² − (dxz + dyz)/2 − dz² is 0.00, with z along the axis of Vzz; Mn2's d orbitals hold 4.99 electrons, and dxy + dx²−y² − (dxz + dyz)/2 − dz² is +0.06, with z along the axis of Vzz; Mn3's d orbitals hold 4.99 electrons, and dxy + dx²−y² − (dxz + dyz)/2 − dz² is +0.06, with z along the axis of Vzz. These counts move charge from anions to cations, so they compare only between sites with like neighbours, and to about 0.03 electron. A positive imbalance makes Vzz more positive, but uneven p orbitals, which aren't counted, often outweigh it.", "At Sr1, Sr2, Sr3, Sr4, Ca1, Ca2, Fe1, Fe2, Fe3, O1, O2, O3, O4, O5, O6, O7, O8, O9, O10, O11, O12, O13 and O14, a coarser mesh of k-points may change the gradient by up to a quarter, or by 0.04 × 10²¹ V/m² where it is small.", "Where the asymmetry is near 1, Vzz's sign and axis say little.", "The remaining notes are on the crystal's structure and ground state.", "The electrons with a U may settle in several states, and this is the lowest that a search found in this cell.", "The crystal comes out as a metal with its U, which suits insulators: a U favours moments, and an order of charges or orbitals that would open a gap can be missed."]}, "run_times": {"this_property": ["r²SCAN+U single point with electric field gradients, 2 runs (40 atoms, spin-polarised): 3.2 min (128 k-points) and 6.3 min (250 k-points) on 16 vCPUs (AMD EPYC).", "r²SCAN+U single point (40 atoms, 200 k-points, spin-polarised): 3.3 min on 16 vCPUs (AMD EPYC).", "Together these used 3.4 vCPU-hours."]}}